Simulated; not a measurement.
{"formula": "SmBiW2O9", "space_group": "Pnma", "property": "a calculation that gave no result", "of": "the gap in a hybrid that is tuned to an exact condition in this crystal", "method": {"name": "an optimally tuned hybrid, starting from the crystal as relaxed in r²SCAN", "program": "Our DFT code; Quantum ESPRESSO 7.5 and the patched development version 8.0dev_s227 for the tuning; Wannier90 4.0.3", "in_general": "It is a PBE-based variant of Wing et al.'s hybrid (arXiv:2012.03278). Exact exchange has a share 1/ε∞ at long range. At short range it is tuned until removing an electron from a valence Wannier function costs its level's depth. Elements beyond Ni bring spin–orbit coupling. On 16 simple solids' measured cells, ours missed measured gaps by 0.13 eV on average, 0.4 at worst, allowing for omitted zero-point motion. Quantum ESPRESSO gives the energies, Wannier90 the function, pydefect the images' term and our DFT code the bands. Our own scripts find the share and the function's level and spread, and take spin–orbit coupling and off-mesh edges from a simpler hybrid.", "caveats": ["Our PAW files hold the 4f electrons of Sm in the core, as those of a trivalent ion, so its 4f moments and levels are left out unless a method treats that shell by name."]}, "notes": ["Its times may leave out other runs that it had begun."], "structure": {"cell": {"a": 32.444, "b": 5.67, "c": 4.005}, "sites": [["Sm", "4c", 0.167, 0.25, 0.2313], ["Bi", "4c", 0.0273, 0.25, 0.8032], ["W", "4c", 0.2938, 0.25, 0.2962], ["W", "4c", 0.422, 0.25, 0.7955], ["O", "4c", 0.24, 0.25, 0.2226], ["O", "4c", 0.2978, 0.25, 0.7402], ["O", "4c", 0.4277, 0.25, 0.2397], ["O", "8d", 0.0284, 0.5228, 0.2332], ["O", "8d", 0.1114, 0.5041, 0.2325], ["O", "8d", 0.1789, 0.0237, 0.7271]], "relaxed_in": "r²SCAN", "starting_structure": "a measured one from the Crystallography Open Database"}, "notes_on_the_results": {"notes": ["The electrons did not reach self-consistency in the tuning's supercell."]}, "run_times": {"this_calculation": ["Quantum ESPRESSO and Wannier90, range-separated hybrid ΔSCF removal energy of a Wannier function, from a neutral and a charged supercell, with its SCF unconverged (reduced cutoffs): 11 h on 16 vCPUs (Intel Xeon).", "Quantum ESPRESSO and Wannier90, range-separated hybrid ΔSCF removal energy of a Wannier function, from a neutral and a charged supercell, with its SCF unconverged (reduced cutoffs): 4.4 h on 32 vCPUs (Intel Xeon)."]}}